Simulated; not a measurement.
{"formula": "Ba3Ce2PuO9", "space_group": "P-3m1", "property": "relaxed structure and formation energy", "method": {"name": "r²SCAN", "program": "dft", "known_error": "On compounds of Pa to Cm in our tests, with or without rVV10, it missed over 50 measured formation enthalpies by 0.07 to 0.08 eV per atom and 147 volumes by 2.2% on average."}, "notes": ["A learned potential took the relaxation's first steps, and DFT finished it. No distortion of lower symmetry was looked for, except any that an order of spins or orbitals brings, so the crystal may be unstable against one.", "The values with spin–orbit coupling rest on a further run, with no atom moved and the spins started along c. All the others leave it out. With Pa to Cm we haven't tested the coupling's effect on the formation energy against measurement, and it can differ much between functionals and between programs.", "The hull is built from a list of measured and predicted phases of these elements, in the same method. Most of those were relaxed by a learned potential and then loosely by DFT, which in a few left the potential's cell as it was.", "In our tests the cohesive energies of Th to Cm missed by up to 1 eV per atom.", "The density takes Pu's mass number as 244.", "A label such as Ba1 counts that element's sites, in the structure's order.", "The formation energy is relative to bcc Ba, fcc Ce, distorted δ-Pu (not its usual form, antiferromagnetic in r²SCAN, unlike the real metal) and O₂ molecules.", "Our list of phases has no other structure of this formula, so none was compared.", "A partly filled 5f shell has several states in r²SCAN, and a calculation can end in one that is up to 0.1 eV per atom above the lowest, with another gap and another ranking of the magnetic orders.", "The moments on plutonium are the spins alone, without the orbital moment, which opposes the spin and is usually as large or larger. The real moments on plutonium, and their order, may be quite different, or they may vanish.", "Plutonium has no stable isotope, so this crystal is radioactive.", "r²SCAN can choose the wrong magnetic order, or give one to a crystal that really has none."], "caution": "Some of these results are doubtful; see the notes after them.", "structure": {"cell": {"a": 6.26, "c": 7.664}, "sites": [["Ba", "1a", 0, 0, 0], ["Ba", "2d", "1/3", "2/3", 0.3349], ["Ce", "2d", "1/3", "2/3", 0.8318], ["Pu", "1b", 0, 0, 0.5], ["O", "3e", 0.5, 0, 0], ["O", "6i", 0.1654, 0.8346, 0.6643]], "relaxed_in": "r²SCAN", "before_relaxation": {"source": "a calculated one from the Alexandria database", "space_group": "P-3m1", "cell": {"a": 6.297, "c": 7.712}, "sites": [["Ba", "1a", 0, 0, 0], ["Ba", "2d", "1/3", "2/3", 0.3322], ["Ce", "2d", "1/3", "2/3", 0.8311], ["Pu", "1b", 0, 0, 0.5], ["O", "3e", 0.5, 0, 0], ["O", "6i", 0.1642, 0.8358, 0.6636]]}}, "values": {"formation_energy_eV_per_atom": -3.354, "energy_above_hull_meV_per_atom": 46, "cohesive_energy_eV_per_atom": 6.21, "band_gap_eV": 0.55, "gap_is_direct": false, "least_direct_gap_eV": 0.58, "density_g_per_cm3": 6.9, "volume_Å3_per_atom": 17.34, "magnetic_order": "ferromagnetic", "kind_of_order_is_decided_in_this_method": false, "net_moment_μB_per_formula_unit": 4.0, "formation_energy_with_spin_orbit_eV_per_atom": -3.373, "band_gap_with_spin_orbit_eV": 0.66, "dimensions_of_bonding": 3, "is_polar": false, "nearest_neighbours_Å": {"Pu–O": 2.19, "Ce–O": 2.22, "Ba–O": 3.11}, "neighbours": {"Ba1": "12 O (6 at 3.13 and 6 at 3.14 Å) [BaO₁₂ cuboctahedron]", "Ba2": "12 O (3 at 3.11, 6 at 3.13 and 3 at 3.14 Å) [BaO₁₂ cuboctahedron]", "Ce": "6 O (3 at 2.22 and 3 at 2.23 Å) [CeO₆ octahedron]", "Pu": "6 O at 2.19 Å [PuO₆ octahedron]", "O1": "2 Ce at 2.22 Å (180° apart) and 4 Ba (2 at 3.13 and 2 at 3.14 Å)", "O2": "1 Pu at 2.19 Å, 1 Ce at 2.23 Å and 4 Ba (1 at 3.11, 2 at 3.13 and 1 at 3.14 Å)"}, "shortest_distances_of_other_pairs_Å": {"Ba–Ce": 3.81, "Ba–Pu": 3.83}, "lowest_mixture_of_other_formulas": [{"formula": "Ba2CePuO6", "space_group": "P2_1/c", "share_of_atoms": 0.667, "formation_energy_eV_per_atom": -3.386, "structure_is_from": "Alexandria"}, {"formula": "BaCeO3", "space_group": "Pnma", "share_of_atoms": 0.333, "formation_energy_eV_per_atom": -3.428, "structure_is_from": "the Materials Project"}], "energy_above_that_mixture_meV_per_atom": 46}, "notes_on_the_results": {"notes": ["The lowest orders that were compared lie within 1 meV per magnetic atom of each other, so in this method the crystal would order only below about 10 K, if at all, unless other pairs of spins couple more strongly.", "Through its 12 O, Ba1 shares faces with 6 Ba, 6 Ce and 2 Pu, and corners with 12 Ba. Through its 12 O, Ba2 shares faces with 6 Ba, 5 Ce and 3 Pu, and corners with 12 Ba. Through its 6 O, Ce shares faces with 8 Ba, and corners with 3 Ce (Ce–O–Ce 180°) and 3 Pu. Through its 6 O, Pu shares faces with 8 Ba, and corners with 6 Ce.", "The magnetic order is undecided, since the lowest states are too close to rank with confidence.", "The band gap runs from the top of the valence bands at K in the majority spin to the bottom of the conduction bands at L in the other. The least direct gap within one spin lies at Γ. r²SCAN puts the filled 5f levels of plutonium too high and the empty ones too low, so the real gap may be much wider than r²SCAN's, as it was by 1.5 to 2 eV in our tests of three dioxides.", "Spin–orbit coupling changes the gap by at most a third, and on average narrows the direct gaps by under a third of the least one, so the bands are taken not to be inverted by it."]}, "run_times": {"relaxation_and_ground_state": ["The learned potential PET-OMat, first guess at the structure, which DFT may not use (15 atoms): 8 s on 4 vCPUs (AMD EPYC).", "r²SCAN single point, 4 runs (15 atoms, spin-polarised): from 60 s (100 k-points, light settings) to 2.4 min (144 k-points) on 4 vCPUs (Intel Xeon), summing to 6.3 min.", "r²SCAN single point, 4 runs (30 atoms, spin-polarised): from 24 s (50 k-points, light settings) to 2.6 min (72 k-points, light settings) on 16 vCPUs (Intel Xeon), summing to 5.6 min.", "r²SCAN relaxation (15 atoms, 100 k-points, spin-polarised, 5 steps): 95 s on 16 vCPUs (Intel Xeon).", "r²SCAN single point with band energies, 2 runs (15 atoms, 144 k-points, spin-polarised): 67 s (bands at 85 k-points) and 67 s (bands at 62 k-points) on 16 vCPUs (Intel Xeon).", "r²SCAN single point with band energies (15 atoms, 4×4×4 k-mesh, bands at 13 k-points, spin-polarised): 86 s on 4 vCPUs (Intel Xeon).", "r²SCAN+SOC single point with band energies, 2 runs (15 atoms, 4×4×4 k-mesh): 2.5 min (bands at 13 k-points) and 7.9 min (with a search for the band edges over many further k-points) on 16 vCPUs (Intel Xeon).", "Together these used 5.8 vCPU-hours."]}}